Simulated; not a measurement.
{"formula": "La3Mg2Ag", "space_group": "P4/mmm", "property": "Bader charges", "method": {"name": "r²SCAN, with Bader's analysis of the density", "program": "our DFT code", "known_error": "In our tests on over 100 crystals, our DFT code's and VASP's mean charges of an element differed by 0.01 e in the median, and by about 0.3 e at most, in perchlorates, where our DFT code's match a calculation with all the electrons."}, "notes": ["Sites are numbered by element in the order of the structure's list, and are given only where an element's atoms differ by 0.05 e or more.", "A Bader charge is not an oxidation state: in a salt it's usually smaller, and in an alloy it also counts how the atoms share the space.", "Our own script averages the atoms' charges, and gives any maximum of the density on a bond between two like atoms of a non-metal or metalloid to those atoms.", "Electrons between the atoms, as in an electride, count as an atom's unless the density has a maximum there."], "caution": "The crystal's structure or ground state is in some doubt; see the notes after the results.", "structure": {"cell": {"a": 3.93, "c": 11.709}, "sites": [["La", "1a", 0, 0, 0], ["La", "2g", 0, 0, 0.3444], ["Mg", "2h", 0.5, 0.5, 0.1682], ["Ag", "1d", 0.5, 0.5, 0.5]], "relaxed_in": "r²SCAN", "starting_structure": "a calculated one from the Alexandria database"}, "values": {"mean_charges_e": {"La": 0.86, "Mg": -0.56, "Ag": -1.44}, "charges_of_unlike_sites_e": {"La1": 0.62, "La2": 0.98}, "mean_basin_volumes_Å3": {"La": 30.2, "Mg": 28.8, "Ag": 32.9}}, "ground_state": {"method": "r²SCAN", "program": "our DFT code", "energy_above_hull_meV_per_atom": 11, "magnetic_order": "ferromagnetic", "kind_of_order_is_decided_in_this_method": false}, "notes_on_the_results": {"notes": ["The remaining notes are on the crystal's structure and ground state.", "The magnetic order is undecided, since the lowest states are too close to rank with confidence. DFT often gives a metal weak moments that the real one lacks, so this one's may not be real."]}, "run_times": {"this_property": ["Our DFT code, r²SCAN single point with Bader charges (6 atoms, 486 k-points, spin-polarised): 71 s on 4 vCPUs (AMD EPYC)."]}}